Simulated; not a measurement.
{"formula": "RbNa2CrO4", "space_group": "I-42m", "property": "Bader charges", "method": {"name": "r²SCAN+U (U = 1 eV on Cr), with Bader's analysis of the density", "program": "our DFT code", "known_error": "In our tests on over 100 crystals, our DFT code's and VASP's mean charges of an element differed by 0.01 e in the median, and by about 0.3 e at most, in perchlorates, where our DFT code's match a calculation with all the electrons."}, "notes": ["A Bader charge is not an oxidation state: in a salt it's usually smaller, and in an alloy it also counts how the atoms share the space.", "Our own script averages the atoms' charges, and gives any maximum of the density on a bond between two like atoms of a non-metal or metalloid to those atoms.", "The remaining notes are on the crystal's structure and ground state.", "r²SCAN+U can choose the wrong magnetic order, or give one to a crystal that really has none."], "structure": {"cell": {"a": 5.781, "c": 7.431}, "sites": [["Rb", "2a", 0, 0, 0], ["Na", "4d", 0, 0.5, 0.25], ["Cr", "2b", 0, 0, 0.5], ["O", "8i", 0.1685, 0.1685, 0.3647]], "relaxed_in": "r²SCAN+U (U = 1 eV on Cr)", "starting_structure": "a calculated one, made by putting other elements into a structure from the Materials Project or the Crystallography Open Database and relaxing it with the learned potential PET-OMat"}, "values": {"mean_charges_e": {"Rb": 0.85, "Na": 0.88, "Cr": 2.08, "O": -1.17}, "mean_basin_volumes_Å3": {"Rb": 24.7, "Na": 9.2, "Cr": 7.8, "O": 18.3}}, "ground_state": {"method": "r²SCAN+U", "program": "our DFT code", "energy_above_hull_meV_per_atom": 6, "magnetic_order": "antiferromagnetic"}, "notes_on_the_results": {"notes": ["The remaining notes are on the crystal's structure and ground state.", "In our tests on oxides of tetravalent or pentavalent Cr, so narrow a gap in r²SCAN with a U was typically a quarter of HSE06's. So it may be several times too narrow, though the only one that we could set against measurement was too wide."]}, "run_times": {"this_property": ["Our DFT code, r²SCAN+U single point with Bader charges (16 atoms, 150 k-points, spin-polarised): 2.5 min on 4 vCPUs (Intel Xeon)."]}}